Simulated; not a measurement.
{"formula": "Ag2CuF6", "space_group": "P2_1/c", "property": "magnetic ground state among collinear orders", "method": {"name": "r²SCAN", "program": "dft", "known_error": "On insulators without a U in our tests, it told rightly whether a magnet has a net moment or is an antiferromagnet in 124 of 135, missed measured ordered moments by 0.4 μB on average, and gave an order to 9 of 22 that really have none. Its competing phases and elements may have used one too. Put on one zero, their energies agreed within 0.13 meV per atom in nine of ten, but about one magnetic run in fifty ended in another state."}, "notes": ["The moments are spins alone, and a site's is that within a sphere whose radius is about 0.4 of its atom's shortest bond.", "A label such as F3 counts that element's sites, in the structure's order."], "caution": "Some of these results are doubtful; see the notes after them.", "structure": {"cell": {"a": 4.849, "b": 4.848, "c": 11.042, "beta": 109.87}, "sites": [["Ag", "4e", 0.3325, 0.0141, 0.3348], ["Cu", "2a", 0, 0, 0], ["F", "4e", 0.0706, 0.6859, 0.3617], ["F", "4e", 0.2589, 0.2167, 0.4921], ["F", "4e", 0.3548, 0.6761, 0.6616]], "relaxed_in": "r²SCAN", "starting_structure": "a calculated one from the Open Quantum Materials Database"}, "values": {"magnetic_order": "antiferromagnetic", "kind_of_order_is_decided_in_this_method": true, "net_moment_μB_per_formula_unit": 0.0, "site_moments_μB": {"Ag": [0.48, -0.48], "Cu": [0.82, -0.82], "F3": [0.17, -0.17]}, "list_of_orders": [{"order": "spins opposed in none of the Ag–Ag pairs at 3.30 Å, half of the Ag–Cu pairs at 3.42 Å, half at 3.83 Å and all of the Ag–Ag pairs at 4.89 Å (0.3 μB on Ag and 1.0 μB on Cu)", "energy_meV_per_magnetic_atom": -1.0}, {"order": "parallel spins (0.2 μB on Ag and 1.0 μB on Cu)", "energy_meV_per_magnetic_atom": 0}, {"order": "the ground state's order (spins opposed in all of the Ag–Ag pairs at 3.30 Å, none of the Ag–Cu pairs at 3.42 Å, half at 3.83 Å and half of the Ag–Ag pairs at 4.89 Å)", "energy_meV_per_magnetic_atom": 2.7}]}, "ground_state": {"method": "r²SCAN", "program": "dft", "energy_above_hull_meV_per_atom": 19}, "notes_on_the_results": {"notes": ["By their coarse meshes of k-points, the list's energies can be several meV off.", "The crystal's relaxation began in space group P4_2/mnm with 18 atoms in the primitive cell, and didn't keep that symmetry.", "Spins are opposed in all of the Ag–Ag pairs at 3.46 Å and in none of the Ag–Cu pairs at 3.50 Å. The spins form (1 0 −2) layers 1.4 Å apart, three up and three down. In the usual tetragonal axes of the undistorted crystal, they are (101) layers.", "This is the lowest state found from 25 collinear starts. The list's distances and energies, per Ag or Cu atom, are from rougher runs with fewer k-points, on the structure relaxed from parallel spins. With the two compared states relaxed and with the full k-points, this state lies 42 meV per Ag or Cu atom below parallel spins. The order that is lowest in the list has no final run to set against this one, so the pattern of the opposed spins is in doubt. The list leaves out further states, from +3.3 up.", "This order ends lower than in the list, after a relaxation that strains the crystal by up to 6.4% and shifts atoms by up to 0.21 Å.", "Without a U, the gap in r²SCAN of a compound with moments on an open d shell can be several times too narrow."]}}